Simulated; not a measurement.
{"formula": "Ag3AlSe3", "space_group": "P2_1/c", "property": "orbital make-up of the electronic states", "method": {"name": "r²SCAN+rVV10, with Löwdin's projections of the states", "program": "our DFT code", "known_error": "In our tests on 61 crystals, our DFT code and VASP agreed within 0.05 eV on a centre and 1 point on a share nine times in ten, but another choice of orbitals often changes a share by 10 to 60% of itself, and typically moves a centre by 0.1 eV, or by 0.3 for an early metal's d and 0.7 for a metal's p."}, "notes": ["Our DFT code projects the states on free atoms' orbitals, made orthogonal by Löwdin's method, and our own script averages over energy, so counts and shares are approximate.", "A shell's centre is the mean energy of the middle 80% of its filled states, over all its element's atoms, and its marks are the means around their 10% and 90% points. Its count includes its share of the bonds, so a formally empty shell has one too.", "Energies are from the valence-band top, and states are counted down to −12 eV, or −17 for Al 3p and Se 4p. A shell may have gaps between its marks, so its centre is a mean and needn't be a level. Weight in a distant band can pull a mark far out, and the centre too.", "The shares of the highest filled and the lowest empty state are means over any states that are degenerate with them. Those within 0.3 eV can differ, since a flatter band nearby can outweigh that state.", "These states are calculated without spin–orbit coupling, which would split Se 4p.", "The remaining notes are on the crystal's structure and ground state.", "r²SCAN+rVV10 puts Cu's and Ag's filled d levels too high, so such a compound's gap is typically 0.6 to 1.1 eV too narrow, and can close."], "caution": "Some of these results are doubtful; see the notes after them.", "structure": {"cell": {"a": 6.989, "b": 13.207, "c": 9.906, "beta": 135.26}, "sites": [["Ag", "4e", 0.0217, 0.1722, 0.2798], ["Ag", "4e", 0.1247, 0.1515, 0.0421], ["Ag", "4e", 0.4404, 0.7154, 0.8464], ["Al", "4e", 0.0275, 0.074, 0.6431], ["Se", "4e", 0.1889, 0.5441, 0.7583], ["Se", "4e", 0.2818, 0.5767, 0.2031], ["Se", "4e", 0.3448, 0.2125, 0.8028]], "relaxed_in": "r²SCAN+rVV10", "starting_structure": "a calculated one from the Alexandria database"}, "values": {"filled_shells": {"Ag 4d": {"electrons_per_atom": 9.8, "centre_eV": -3.83, "lower_mark_eV": -5.0, "upper_mark_eV": -2.4}, "Al 3p": {"electrons_per_atom": 1.7, "centre_eV": null, "lower_mark_eV": null, "upper_mark_eV": -1.8}, "Se 4p": {"electrons_per_atom": 4.7, "centre_eV": -2.95, "lower_mark_eV": -5.5, "upper_mark_eV": -0.8}}, "shares_within_0.3_eV_of_the_valence_band_top_percent": {"Se 4p": 67, "Ag 4d": 23, "Al 3p": 1, "the rest": 9}, "shares_within_0.3_eV_of_the_conduction_band_bottom_percent": {"Se 4p": 30, "Ag 4d": 12, "Al 3p": 2, "the rest": 57}, "shares_of_the_highest_filled_state_percent": {"Se 4p": 66, "Ag 4d": 26, "the rest": 8}, "shares_of_the_lowest_empty_state_percent": {"Se 4p": 27, "Ag 4d": 13, "Al 3p": 1, "the rest": 58}}, "ground_state": {"method": "r²SCAN+rVV10", "program": "our DFT code", "energy_above_hull_meV_per_atom": 34, "magnetic_order": "none"}, "notes_on_the_results": {"notes": ["Part of Al 3p lies far down, among the s bands, which pull its lower mark down to −13.4 eV, and can pull its centre too, which comes out at −6.37 eV, so neither is given as a value.", "The rest of the states lies in shells that aren't named, such as most elements' outer s, or in no orbital, as between the atoms. At the conduction-band bottom it is so large that the named shells are a poor description. Most metals' empty p shells aren't projected on, so their neighbours' counts and shares take in part of that weight.", "The remaining notes are on the crystal's structure and ground state.", "The crystal's relaxation moved far from the starting structure."]}, "run_times": {"this_property": ["Our DFT code, r²SCAN+rVV10 single point with density of states (28 atoms, 48 k-points, 320-point k-mesh for the density of states): 2.5 min on 16 vCPUs (Intel Xeon)."]}}